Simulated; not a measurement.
{"formula": "NiTi3S6", "space_group": "R-3", "property": "pair of antisites", "of": {"defect": "Ni and Ti on each other's sites", "charge": 0}, "method": {"name": "r²SCAN supercell, relaxed in a fixed cell", "program": "dft", "known_error": "It wasn't checked against measurement; in our tests larger cells changed it by up to 0.52 eV, and may change it by more where the two atoms aren't neighbours or leave their sites."}, "notes": ["Two nearby atoms of unlike elements, from among Ni and Ti, were exchanged in a ferrimagnetic supercell of 70 atoms that repeats every 10.7 Å, and all atoms were relaxed in the fixed cell.", "An element's sites are numbered in the order in which the structure lists them.", "The remaining notes are on the crystal's structure and ground state.", "Without a U, r²SCAN can turn an insulating sulfide or selenide with moments into a metal, as r²SCAN did GaV₄S₈ in our tests, though most such metals had no gap in HSE06 either.", "r²SCAN can give a metal moments that are too large, or that the real one lacks, and can choose the wrong order."], "values": {"energy_to_exchange_two_nearby_atoms_eV": 0.94}, "structure": {"cell": {"a": 5.902, "c": 17.081}, "sites": [["Ni", "3a", 0, 0, 0], ["Ti", "3b", 0, 0, 0.5], ["Ti", "6c", 0, 0, 0.1715], ["S", "18f", 0.003, 0.3295, 0.0826]], "relaxed_in": "r²SCAN", "starting_structure": "a measured one from the Crystallography Open Database"}, "ground_state": {"method": "r²SCAN", "program": "dft", "energy_above_hull_meV_per_atom": 0, "magnetic_order": "ferrimagnetic"}, "notes_on_the_results": {"notes": ["The cheapest pair is Ni–Ti2 (2.93 Å), whose exchange takes 0.94 eV.", "The mean distance to the atoms that were nearest to each site goes from 2.40 to 2.43 Å with Ti on Ni's site (6 S) and from 2.44 to 2.41 Å with Ni on Ti2's site (6 S).", "The exchanged atoms' moments: Ti −0.5 μB, against −0.2 on its own site; Ni −1.3 μB, against +0.9 on its own site. Each is counted in a sphere whose size follows the atom's shortest bond, so part of a change can come from that. It changes the crystal's net moment by −3.53 μB.", "A learned potential (PET-OMat) gave DFT its first guesses, and found no other low minimum by pushing the atoms around this pair, leaving aside any in which it goes back. Also relaxed: Ni–Ti1 (4.44 Å), 0.08 eV higher."]}, "run_times": {"this_property": ["The learned potential PET-OMat, relaxations of a supercell with an antisite pair (70 atoms, 2 defect positions): 31 s on 16 vCPUs (AMD EPYC).", "r²SCAN relaxation in a fixed cell, 5 runs (70 atoms, 3×3×3 k-mesh, spin-polarised): from 94 s to 5.1 min (both of those: 5 steps) on 16 vCPUs, summing to 15 min.", "r²SCAN single point, 9 runs (spin-polarised): from 16 s (10 atoms, 896 k-points) to 13 min (70 atoms, 128 k-points) on 16 vCPUs (AMD EPYC), summing to 30 min.", "r²SCAN single point (10 atoms, 189 k-points, spin-polarised): 17 s on 4 vCPUs (AMD EPYC).", "Together these used 12 vCPU-hours.", "Its runs, timed or not, include those on the perfect crystal."]}}